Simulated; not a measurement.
{"formula": "YMnO3", "space_group": "P6_3cm", "property": "magnetic ordering temperature, exchange couplings and magnons", "method": {"name": "r²SCAN+U (U = 1.7 eV on Mn) fit to collinear orders' energies, with a classical Monte Carlo", "program": "The DFT code and UppASD 6.0.2", "known_error": "On oxides and fluorides with a U it was mostly too low, and came within a quarter of the measured ordering temperature for 7 of 9 in our first test but only 1 of 11 in a second, where it gave 0.1 to 2 times the measured one, and it was far too high for a ferromagnetic iodide."}, "notes": ["These values belong to the calculated collinear order, which may well not be the real one, and another order would have others.", "The couplings are from the energies of collinear orders, with the relaxed crystal held. 15 runs were made, in cells of up to 60 atoms. The k-meshes have 16 to 32 points.", "The model leaves out anisotropy, which can hold a collinear order against a small gain.", "The Curie–Weiss temperature is much rougher than an ordering temperature, and can have the wrong sign where couplings compete.", "A coupling's neighbours are the number of such pairs that an atom of its first site has, on average.", "With the same couplings, quantum spins S would have mean-field and Curie–Weiss temperatures (S + 1)/S times as large as these classical ones.", "With a U the couplings and magnons may still be too strong. Classical spins order too low, which can hide that in the temperature.", "The remaining notes are on the crystal's structure and ground state.", "In our tests on oxides, the gap in r²SCAN with a U missed measured ones by 0.5 eV on average, and was about as often too wide as too narrow.", "r²SCAN+U can choose the wrong magnetic order, or give one to a crystal that really has none."], "caution": "Some of these results are doubtful; see the notes after them.", "structure": {"cell": {"a": 6.138, "c": 11.446}, "sites": [["Y", "2a", 0, 0, 0], ["Y", "4b", "1/3", "2/3", 0.044], ["Mn", "6c", 0.3338, 0, 0.2753], ["O", "2a", 0, 0, 0.2986], ["O", "4b", "1/3", "2/3", 0.2561], ["O", "6c", 0.3066, 0, 0.1122], ["O", "6c", 0.3596, 0, 0.4383]], "relaxed_in": "r²SCAN+U (U = 1.7 eV on Mn)", "starting_structure": "a measured one from the Crystallography Open Database"}, "values": {"curie_temperature_K": null, "mean_field_temperature_K": null, "curie_weiss_temperature_K": -89, "model_keeps_the_order": false, "magnon_bandwidth_meV": null, "mean_spins_with_what_they_induce_μB": {"Mn": 4.0}, "chief_couplings": [{"pair": "Mn–Mn", "distance_Å": 3.54, "neighbours": 6, "spins": "67% opposed", "J_meV": -5.09}, {"pair": "Mn–Mn", "distance_Å": 6.08, "neighbours": 2, "spins": "parallel", "J_meV": 0.32}, {"pair": "Mn–Mn", "distance_Å": 6.14, "neighbours": 4, "spins": "parallel", "J_meV": 1.22}, {"pair": "Mn–Mn", "distance_Å": 7.08, "neighbours": 2, "spins": "67% opposed", "J_meV": 1.02}]}, "measured": ["The measured magnetic order is antiferromagnetic, in a 120° pattern in the basal plane, by neutron diffraction, on a powder, at low temperature (quoted by Sato et al., arXiv:cond-mat/0304441, 2003).", "The measured Néel temperature is 72.4 K, from ultrasonic measurements of elastic moduli, on a single crystal (Poirier et al., arXiv:0708.0754, 2007).", "The measured Weiss temperature is −417 K, fitted from 300 to 400 K, by magnetic susceptibility, on a polycrystal (Tomuta et al., arXiv:cond-mat/0103609, 2001).", "The measured top of the magnon band is about 16 meV, at 7 K, by inelastic neutron scattering, on a single crystal (Sato et al., arXiv:cond-mat/0304441, 2003).", "A real order can be non-collinear, or repeat over a longer distance than any of the few arrangements that are calculated.", "A measured Weiss temperature is the intercept of a fit, and depends on the range that is fitted and on the crystal field as well as on the exchange.", "A measured magnon band includes the anisotropy, and may be that of a non-collinear order.", "Measured: Curie-Weiss temperature -475 K (hexagonal).", "Measured: Curie-Weiss temperature -708 K (hexagonal, single crystal, SQUID magnetometry)."], "ground_state": {"method": "r²SCAN+U", "program": "dft", "energy_above_hull_meV_per_atom": 0, "magnetic_order": "ferrimagnetic", "kind_of_order_is_decided_in_this_method": false}, "notes_on_the_results": {"notes": ["They are fitted to E = −Σ J e·e over pairs of unit vectors, so a positive J favours parallel spins. There are 9 couplings, out to 7.1 Å, which take in those of longer bonds. Of the couplings, 4 are too small to tell from none, and taken as none. The fit misses the energies by 0.34 meV per spin, where those energies span 20 meV per spin. With only 7 of the couplings it misses by 0.77, so the others may be standing in for something else, and the results are rough.", "All of one atom's couplings add up to: Mn +15.0 meV. In such a sum each counts as positive where it favours this order. In the model, parallel spins lie 19 meV per spin above this order, with the structure held.", "Cooled in UppASD, the model ends in a spiral or canted state, 2.4 meV per spin below this order. That gain is 24.0% of the cooled state's energy. In that state the Mn–Mn pairs at 3.54 Å that are parallel in this order have a mean cosine of −0.50, and the Mn–Mn pairs at 3.54 Å that are opposed in this order have a mean cosine of −0.50.", "In a classical Monte Carlo (UppASD) the cooled state orders at 35 K, against 76 K in mean field. Since that state isn't the collinear order that was calculated, neither of its temperatures is given as a value. In one direction its order has next to no stiffness, since its layers or chains are hardly coupled or since couplings cancel, and a lone layer or chain of such spins never quite orders. So the Monte Carlo's figure is only an estimate: the temperature at which the order spreads across the finite sample that was simulated, or across one of its layers. Whether and where the real crystal orders would depend on its anisotropy and on quantum fluctuations, which are left out. In a ferrimagnet the Curie–Weiss temperature describes only the susceptibility far above the transition, and says little about the transition itself.", "The remaining notes are on the crystal's structure and ground state.", "The magnetic order is undecided, since the lowest states are too close to rank with confidence.", "The gap depends on the order: in r²SCAN+U and on the same k-points, another state, with opposed spins and no net moment, has a gap that is 0.06 eV wider."]}, "run_times": {"this_property": ["r²SCAN+U single point, 2 runs (30 atoms, 32 k-points, spin-polarised): 66 to 78 s each on 4 vCPUs (AMD EPYC).", "r²SCAN+U single point, 13 runs (spin-polarised): from 20 s (30 atoms, 32 k-points) to 73 s (60 atoms, 16 k-points) on 16 vCPUs (AMD EPYC), summing to 11 min.", "UppASD, classical Heisenberg Monte Carlo temperature scan with the model's ground state (6 spins and 42 couplings per cell, supercells of some thousands of spins): 49 s on 16 vCPUs (AMD EPYC).", "Together these used 3.4 vCPU-hours."]}}